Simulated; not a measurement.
{"formula": "C3H4N4O", "space_group": "P2_1/c", "property": "effective masses", "method": {"name": "r²SCAN+rVV10 without spin–orbit coupling or phonons, as the bare bands' conductivity masses, averaged over each edge's carriers at 300 K", "program": "The DFT code and BoltzTraP2 26.3.1"}, "notes": ["A carrier's mass is the harmonic mean over directions.", "The distance to the next band is the least at one k-point, among the states within 0.1 eV of the edge.", "Coordinates of k are in the reciprocal axes of the conventional cell.", "The remaining notes are on the crystal's structure and ground state.", "In a crystal of molecules, the gap in r²SCAN+rVV10 was typically 35 to 45% narrower than by G₀W₀ in our tests."], "caution": "Some of these results are doubtful; see the notes after them.", "structure": {"cell": {"a": 3.484, "b": 17.248, "c": 7.472, "beta": 112.02}, "sites": [["C", "4e", 0.1119, 0.0813, 0.3106], ["C", "4e", 0.1715, 0.6292, 0.348], ["C", "4e", 0.3746, 0.1623, 0.8872], ["H", "4e", 0.181, 0.0157, 0.8328], ["H", "4e", 0.135, 0.1641, 0.7451], ["H", "4e", 0.2444, 0.5328, 0.8825], ["H", "4e", 0.4641, 0.2166, 0.4561], ["O", "4e", 0.3882, 0.1118, 0.4526], ["N", "4e", 0.0502, 0.0055, 0.2869], ["N", "4e", 0.1677, 0.706, 0.3401], ["N", "4e", 0.4506, 0.5996, 0.5141], ["N", "4e", 0.46, 0.7259, 0.51]], "relaxed_in": "r²SCAN+rVV10", "starting_structure": "a measured one from the Crystallography Open Database"}, "values": {"electron_mass_mₑ": 1.5, "electron_masses_by_direction_mₑ": {"along b": 1.1, "at 4° from the normal to the ab plane": 1.2, "at 4° from a": 3.2}, "electron_density_of_states_mass_mₑ": 1.6, "effective_density_of_conduction_states_at_300_K_per_cm3": 5e+19, "conduction_bottom_at": "zone-boundary point k = (0.5, 0, 0)", "distance_to_the_next_conduction_band_eV": 0.05, "hole_mass_mₑ": 7.0, "hole_masses_by_direction_mₑ": {"at 11° from a": 3.6, "at 11° from the normal to the ab plane": 8.5, "along b": 32}, "hole_density_of_states_mass_mₑ": 8.0, "effective_density_of_valence_states_at_300_K_per_cm3": 5.7e+20, "valence_top_at": "near k = (0.03, 0.08, −0.49)", "distance_to_the_next_valence_band_eV": 0.0}, "ground_state": {"method": "r²SCAN+rVV10", "program": "dft", "energy_above_hull_meV_per_atom": 134, "magnetic_order": "none"}, "notes_on_the_results": {"notes": ["The remaining notes are on the crystal's structure and ground state.", "Its volume ends 9% smaller than in the measured structure from which it began. The calculation leaves out thermal and zero-point expansion."], "on_the_method": {"known_error": "We have no test on crystals of molecules or on bands as narrow as its holes', whose masses depend strongly on the functional, and whose real carriers often hop as small polarons."}}, "run_times": {"this_property": ["r²SCAN+rVV10 single point with band energies, 7 runs (48 atoms, 24 k-points): from 8 s (bands at 1 k-point) to 1.8 min (bands at 320 k-points) on 16 vCPUs, summing to 3.7 min.", "BoltzTraP2, band interpolation and Boltzmann transport (48 atoms, 14 bands, 773 irreducible k-points): 23 s on 4 vCPUs (Intel Xeon).", "Together these used 61 vCPU-minutes."]}}